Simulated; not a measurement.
{"formula": "Y2TiO5", "space_group": "Pnma", "property": "Seebeck coefficient against doping and temperature", "of": {"carriers": "holes"}, "method": {"name": "Boltzmann equation at a constant relaxation time, on r²SCAN's bands with spin–orbit coupling", "program": "The DFT code and BoltzTraP2 26.3.1", "known_error": "In our only tests with gaps over 1 eV in r²SCAN, on three oxides and TiCoSb, whose gaps reach 2.2 eV, it fell short of all 14 measured coefficients, typically by a third. Our checks add no k-points between the lines that a note describes, so a value can occasionally be off by several times what they show, above all where many bands cross near an edge, as in a supercell."}, "notes": ["Each mass is that of one parabolic band with as many holes and the same conductivity or Seebeck coefficient.", "While one sign of carrier conducts, the coefficient depends on how the relaxation time changes with energy, and not on its length. The second set of values has scattering in proportion to the density of states, which in doped crystals missed measurements by more, nearly always falling short, and sometimes had the wrong sign.", "The highest power factor is sought among the dopings of 10¹⁷ to 10²¹ per cm³ that give the coefficient the carriers' own sign, and leave the Fermi level within 0.5 eV of the gap.", "Doping only moves the Fermi level in the static crystal's bands, which is crude at 10²¹ per cm³. Phonon drag and polarons are left out, and whether the crystal can be so doped or so heated isn't calculated.", "The remaining notes are on the crystal's structure and ground state.", "In a wide-gap oxide of Ti, V, Nb, Ta, Mo or W, the gap in r²SCAN is typically 0 to 15% below the measured edge of absorption, by our tests."], "caution": "Some of these results are doubtful; see the notes after them.", "structure": {"cell": {"a": 10.34, "b": 3.687, "c": 11.242}, "sites": [["Y", "4c", 0.1158, 0.25, 0.2232], ["Y", "4c", 0.1363, 0.25, 0.5563], ["Ti", "4c", 0.1735, 0.25, 0.8809], ["O", "4c", 0.0063, 0.25, 0.846], ["O", "4c", 0.2248, 0.25, 0.0429], ["O", "4c", 0.256, 0.25, 0.7299], ["O", "4c", 0.2653, 0.25, 0.3836], ["O", "4c", 0.4944, 0.25, 0.1052]], "relaxed_in": "r²SCAN", "starting_structure": "a calculated one from the Materials Project"}, "values": {"net_doping_per_cm3": [1e+18, 1e+19, 1e+20, 1e+21], "seebeck_coefficient_microvolt_per_K": {"300 K": [705, 506, 307, 108], "600 K": [752, 554, 355, 155], "900 K": [786, 587, 389, 190]}, "seebeck_coefficient_with_scattering_by_density_of_states_microvolt_per_K": {"300 K": [691, 493, 294, 92], "600 K": [732, 533, 334, 130], "900 K": [760, 561, 363, 161]}, "seebeck_coefficient_by_axis_microvolt_per_K": {"a": {"300 K": [670, 472, 275, 105], "600 K": [824, 626, 431, 262], "900 K": [904, 706, 508, 317]}, "b": {"300 K": [706, 508, 309, 106], "600 K": [754, 555, 356, 157], "900 K": [786, 588, 389, 191]}, "c": {"300 K": [703, 505, 307, 110], "600 K": [750, 551, 352, 151], "900 K": [781, 583, 384, 185]}}, "conductivity_over_relaxation_time_1e18_per_ohm_m_s": {"300 K": [0.014, 0.14, 1.4, 13], "600 K": [0.011, 0.11, 1.1, 9.6], "900 K": [0.0079, 0.078, 0.78, 6.9]}, "conductivity_over_relaxation_time_by_axis_1e18_per_ohm_m_s": {"a": {"300 K": [0.00038, 0.0038, 0.037, 0.26], "600 K": [0.00032, 0.0032, 0.032, 0.32], "900 K": [0.00037, 0.0037, 0.037, 0.39]}, "b": {"300 K": [0.021, 0.21, 2.1, 20], "600 K": [0.016, 0.16, 1.6, 15], "900 K": [0.012, 0.12, 1.2, 11]}, "c": {"300 K": [0.021, 0.21, 2.0, 19], "600 K": [0.016, 0.16, 1.6, 14], "900 K": [0.011, 0.11, 1.1, 9.9]}}, "fermi_level_below_the_valence_band_top_eV": {"300 K": [-0.16, -0.1, -0.04, 0.05], "600 K": [-0.36, -0.24, -0.12, 0.02], "900 K": [-0.59, -0.41, -0.23, -0.04]}, "conductivity_mass_in_electron_masses": {"300 K": [2.0, 2.0, 2.0, 2.2], "600 K": [2.6, 2.6, 2.6, 2.9], "900 K": [3.6, 3.6, 3.6, 4.1]}, "seebeck_mass_in_electron_masses": {"300 K": [5.1, 5.1, 5.0, 3.9], "600 K": [3.7, 3.7, 3.7, 3.2], "900 K": [3.2, 3.2, 3.2, 2.9]}, "highest_power_factor_over_relaxation_time_1e10_W_per_m_K2_s": {"300 K": 19, "600 K": 24, "900 K": 25}, "doping_at_that_power_factor_per_cm3": {"300 K": 4e+20, "600 K": 7e+20, "900 K": 1e+21}, "seebeck_coefficient_at_that_power_factor_microvolt_per_K": {"300 K": 181, "600 K": 189, "900 K": 194}, "gap_of_these_bands_eV": 3.86}, "ground_state": {"method": "r²SCAN", "program": "dft", "energy_above_hull_meV_per_atom": 0, "magnetic_order": "none"}, "notes_on_the_results": {"notes": ["The bands have a gap of 3.86 eV, against a gap of 3.86 eV without spin–orbit coupling.", "Within 0.3 eV of their top, the valence bands have maxima at a point near k = (0.08, 0.39, 0) (2 valleys), at a point near k = (0.5, 0.36, 0) (2 valleys, 0.01 eV lower), at the zone-boundary point k = (0.5, 0.5, 0) (one valley, 0.14 eV lower), at Γ (one valley, 0.15 eV lower) and further off at other points. Here k is in the reciprocal axes of the conventional cell. Valleys with a barrier of under 15 meV between them count as one. Where two bands cross, the interpolation can make the crossing look like a valley.", "The sums count the calculated bands' states within 1.2 eV of the band edges, with BoltzTraP2's limit on the Fermi function's argument (fd._FD_XMAX) set to 60. For the second set, our script finds the mean squared velocity at each energy in bins of 0.005 meV, on up to eight randomly shifted k-meshes.", "BoltzTraP2 interpolated the bands from 224 k-points that symmetry leaves distinct, and misses further points near the edges by about 1 meV. The crystal's lattice planes lie up to 11.2 Å apart, so each k-point near a band edge was put on a line of 12 across the zone, at right angles to those planes. As a check, the sums were repeated with lines of half as many, and with a Fourier series that is smoother from one line to the next, each time with other random shifts. That changes the given tables of Seebeck coefficients and conductivities by 3% or less, with a coefficient's size taken as at least 86 μV/K and at most 500.", "The values without an axis are for grains of all orientations side by side. It can conduct under 5% as well along a as it does at best, so the coefficient there is of little use."]}, "run_times": {"this_property": ["r²SCAN+SOC single point with band energies, 3 runs (32 atoms, 24 k-points): from 36 s (bands at 24 k-points) to 5.4 min (bands at 145 k-points) on 16 vCPUs, summing to 7.6 min.", "BoltzTraP2, band interpolation and Boltzmann transport, 3 runs (32 atoms, 34 bands): from 30 s (116 irreducible k-points) to 33 s (224 irreducible k-points) on 4 vCPUs (Intel Xeon), summing to 95 s.", "BoltzTraP2, band interpolation and search for valleys (32 atoms, 34 bands, 85 irreducible k-points): 2 s on 4 vCPUs (AMD EPYC).", "Together these used 2.1 vCPU-hours."]}}